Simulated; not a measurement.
{"formula": "SrAg2In2", "space_group": "C2/m", "property": "electric field gradients and quadrupole couplings", "method": {"name": "r²SCAN", "program": "dft", "known_error": "In our tests on 74 crystals, 83 quadrupole couplings of various elements lay typically 10% from the measured ones, and within 25% four times in five, though small ones can be far off."}, "notes": ["The gradients are for atoms at rest. Vzz is the tensor's principal value of largest size. A coupling is the size of eQVzz/h, for the isotope's tabulated quadrupole moment Q (Stone, IAEA, INDC(NDS)-0833, 2021).", "Spin–orbit coupling is left out, which can move the gradients at and beside In. In our tests it moved some heavy elements' by next to nothing, and Bi's in Bi₂Se₃ by over half."], "caution": "Some of these results are doubtful; see the notes after them.", "structure": {"cell": {"a": 6.948, "b": 7.108, "c": 6.138, "beta": 121.43}, "sites": [["Sr", "2a", 0, 0, 0], ["Ag", "4h", 0, 0.209, 0.5], ["In", "4i", 0.3967, 0, 0.728]], "relaxed_in": "r²SCAN", "starting_structure": "a calculated one from the Alexandria database"}, "values": {"sites": {"Sr": {"Vzz_1e21_V_per_m2": -2.11, "asymmetry": 0.12, "isotope": "87Sr", "quadrupole_coupling_size_MHz": 15.5, "highest_NQR_line_MHz": 2.59}, "Ag": {"Vzz_1e21_V_per_m2": 6.78, "asymmetry": 0.58}, "In": {"Vzz_1e21_V_per_m2": 4.61, "asymmetry": 0.19, "Vzz_axis": "at 85° to its shortest bond (to Ag)", "isotope": "115In", "quadrupole_coupling_size_MHz": 86.1, "highest_NQR_line_MHz": 14.3}}}, "ground_state": {"method": "r²SCAN", "program": "dft", "energy_above_hull_meV_per_atom": 47, "magnetic_order": "none"}, "notes_on_the_results": {"notes": ["By Löwdin's projections, In's p orbital along the axis of Vzz holds 0.75 electrons, and the two across it 0.85 each on average. These counts move charge from anions to cations, so they compare only between sites with like neighbours, and to about 0.03 electron. In our tests an imbalance of under 0.2 electron followed the gradient poorly.", "At Sr and Ag, a coarser mesh of k-points may change the gradient by up to a quarter, or by 0.04 × 10²¹ V/m² where it is small.", "The remaining notes are on the crystal's structure and ground state.", "Another structure of this formula, one built by analogy with a form of SrAu₂In₂, in space group Pnma, lies 21 meV per atom below the crystal."]}, "run_times": {"this_property": ["r²SCAN single point with electric field gradients, 2 runs (5 atoms): 22 s (1,440 k-points) and 43 s (3,072 k-points) on 16 vCPUs (Intel Xeon).", "r²SCAN single point (5 atoms, 800 k-points): 56 s on 4 vCPUs (Intel Xeon).", "Together these used 21 vCPU-minutes."]}}